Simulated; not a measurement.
{"formula": "W3Se4S2", "space_group": "P-6m2", "property": "electronic permittivity and Born charges", "method": {"name": "HSE06 perturbation theory, with the ions held, on the structure from r²SCAN+rVV10", "program": "dft", "known_error": "In our tests of HSE06 on 19 crystals without moments, the electronic permittivity was typically 2% from the measured one, and at worst 35% too low."}, "notes": ["The indices and the reflectance, at normal incidence, hold well below the gap and above the vibrations, and the polarisability is by Clausius and Mossotti's relation. A single permittivity is a mean over directions, and the single index and the reflectance follow from the mean electronic permittivity. The principal indices are listed lowest first, and the birefringence is their spread.", "Tensors have x along a and y in the plane of a and b, and a Born tensor is that of the atom at its site's listed position, with a row for each direction of the field. An element's sites are numbered in the structure's order.", "The structure's stability wasn't tested in HSE06.", "The values leave out spin–orbit coupling.", "The remaining notes are on the crystal's structure and ground state.", "With spin–orbit coupling a gap in r²SCAN+rVV10 is usually too narrow, so it needn't be nearer the real one than the gap without."], "caution": "Some of these results are doubtful; see the notes after them.", "values": {"electronic_permittivity": 10.6, "refractive_index": 3.25, "principal_refractive_indices": [2.258, 3.647, 3.647], "birefringence": 1.389, "reflectance_below_the_gap": 0.28, "electronic_polarisability_Å3_per_formula_unit": 33.3, "electronic_permittivity_tensor": [[13.3, 0, 0], [0, 13.3, 0], [0, 0, 5.1]], "born_charges_e": [{"site": "W1", "mean": -0.47, "tensor": [[-0.5, 0, 0], [0, -0.5, 0], [0, 0, -0.4]]}, {"site": "W2", "mean": -1.0, "tensor": [[-1.26, 0, 0], [0, -1.26, 0], [0, 0, -0.48]]}, {"site": "Se1", "mean": 0.51, "tensor": [[0.64, 0, 0], [0, 0.64, 0], [0, 0, 0.23]]}, {"site": "Se2", "mean": 0.5, "tensor": [[0.63, 0, 0], [0, 0.63, 0], [0, 0, 0.25]]}, {"site": "S", "mean": 0.23, "tensor": [[0.24, 0, 0], [0, 0.24, 0], [0, 0, 0.2]]}]}, "structure": {"cell": {"a": 3.253, "c": 20.001}, "sites": [["W", "1a", 0, 0, 0], ["W", "2h", "1/3", "2/3", 0.3197], ["Se", "2g", 0, 0, 0.2356], ["Se", "2g", 0, 0, 0.4038], ["S", "2h", "1/3", "2/3", 0.0768]], "relaxed_in": "r²SCAN+rVV10", "starting_structure": "a calculated one from the Alexandria database"}, "ground_state": {"method": "r²SCAN+rVV10", "program": "dft", "energy_above_hull_meV_per_atom": 21, "magnetic_order": "none"}, "notes_on_the_results": {"notes": ["Where the gap without exact exchange is narrow or closed, as it is here, HSE06's electronic permittivity can be far off.", "The remaining notes are on the crystal's structure and ground state.", "In a separate calculation of its elastic constants at 0 K, a strain lowered the structure's energy, so it came out mechanically unstable. These values are for it undistorted.", "At its size, the gap in r²SCAN+rVV10 is typically 20 to 40% too narrow, by our tests, and can be under half the real one."]}, "run_times": {"this_property": ["HSE06 single point (9 atoms, 98 k-points): 22 s on 16 vCPUs (AMD EPYC).", "HSE06 DFPT permittivity and Born charges with their ground state (9 atoms, 98 k-points, 288-point non-uniform k-mesh for the field's response in a reduced basis, 16-point k-mesh for the exact exchange in that response): 18 min on 32 vCPUs (Intel Xeon).", "Together these used 9.6 vCPU-hours."]}}